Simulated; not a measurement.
{"title": "Ligand exchange on a hydrogen-ended face, on Si₀.₅Ge₀.₅(100)-(2×1), with one H on each dimer atom: BCl₃ binds at Si–H and loses Cl as HCl", "sort": "ligand exchange on a hydrogen-ended face", "process": "Steps of this sort occur in a precursor's half-cycle of atomic layer deposition. These molecules and this surface are one of many combinations that were calculated for comparison, and need not be a working process.", "equation": "Si–H* + BCl₃ → Si–BCl₂* + HCl", "notation": "A star marks what is bound to the surface.", "surface": "Si₀.₅Ge₀.₅(100)-(2×1), with one H on each dimer atom", "molecules": ["BCl₃, boron trichloride", "HCl, hydrogen chloride"], "series": [{"series": "on several surfaces: BCl₃ binds at X–H and loses Cl as HCl", "what_changes": "the surface", "here": "Si₀.₅Ge₀.₅(100)-(2×1), with one H on each dimer atom"}, {"series": "on Si₀.₅Ge₀.₅(100)-(2×1), with one H on each dimer atom: MCl₃ binds at Si–H and loses Cl as HCl", "what_changes": "the central atom M", "here": "B"}], "method": {"slab": "The slab was cut from the bulk crystal, with 7 atomic layers and an H-capped back. The lowest 2 layers and their H are held. The cell has r²SCAN+rVV10's own lattice constants. The alloy is one random arrangement, with each layer half Ge and every dimer Si–Ge, whereas Ge gathers at a real face. For this record DFT relaxed all but the 32 held atoms of the slab's 80 (Ge₂₈Si₂₈H₂₄), in a periodic cell of 11.07 by 11.07 Å at 90° (1.22 nm²) that is 27.5 Å high.", "dft": "Plane-wave PAW DFT in our DFT code, with a cutoff of 510 eV (around which the plane waves fade out), a 2×2 mesh of k-points shifted from Γ by 0.5 and 0.5 of a step, Gaussian smearing of 0.01 eV and a dipole correction. Each gas is one molecule in a box, at the same cutoff. Structures were converged on r²SCAN+rVV10's own forces, to 0.03 eV/Å unless a doubt says otherwise, by our optimiser, in which a learned potential only chooses the next point. Each energy is then a single point with a search for lower electronic states, magnetic ones included. The values in HSE06-D3(BJ), rev-vdW-DF2, RPBE and ωB97M-V are such single points on r²SCAN+rVV10's structures, and not those methods' own minima or saddles. RPBE has no dispersion term, so can put a state that dispersion binds, as it does a large adsorbed molecule, far too high.", "search": "Paths were searched with the potential PET-MAD (PET-MAD-S 1.6, learned from r²SCAN without spin), with D3(BJ) added. From 6 choices of reacting atoms it relaxed 196 poses with the bonds half made, tried to climb from 8 of them to saddles, and drove the bonds from 20 other starts, and found 28 paths, repeats included. The choices were of these sorts: at a SiH bonded to three Ge, with that group's own hydrogen; at a SiH bonded to two Ge and one Si, with that group's own hydrogen; at a SiH bonded to one Ge and two Si, with that group's own hydrogen. A second learned potential made 124 further searches for saddles and relaxed 200 poses of the adsorbed gas. The path that is given began as the second potential's proposal. 10 of the lowest paths were then tried in DFT. The record gives one that runs downhill from the gas if there is one, and otherwise the lowest, preferring those without side reactions. Each saddle has a negative curvature in DFT, and was followed down on both sides. A lower path, or another reaction altogether, may exist. Any barrier between the gas and the path's start wasn't searched for in DFT.", "clusters": "A value “on a cluster” is the slab's in ωB97M-V, plus the named method's less ωB97M-V's on H10BCl3Ge3Si, which is cut from each structure around the reacting atoms, with H on its 8 cut bonds. A gas is its own cluster. Those runs are our DFT code's, all-electron and scalar-relativistic, with the functionals in x2c-TZVPPall with added diffuse functions, and with no counterpoise correction. CCSD(T) is on restricted Hartree–Fock orbitals, with a frozen core and frozen natural orbitals, in x2c-TZVPPall, and MP2 adds the step to x2c-QZVPPall with diffuse functions, without extrapolating. Whatever the cluster leaves out, such as most of a molecule's binding by dispersion, stays the hybrid's. As a test of the cut, the change from r²SCAN+rVV10 to ωB97M-V in the barrier differs by 0.03 eV between cluster and slab, or 2% of that value.", "zero_point_terms": "They are harmonic, from the vibrations of 10 atoms at and around the reacting bonds, with all the others held. Each is for r²SCAN+rVV10's own states, and needn't suit a method whose value is between others.", "warnings": "The optimiser's points go through the program's interface for dynamics, which can warn of a trajectory's energy whenever the search jumps to an unrelated structure. A real change of electronic state at a given structure shows against its single point, and is then listed as a doubt."}, "known_errors": ["This sort of step hasn't been checked against measurements. Where 17 of our saddles' energies from the gas were set against experiments, mostly for small molecules on silicon and metals, r²SCAN+rVV10 was off by 0.38 eV on average (70% of their mean size), and too low in 16. On the same structures the error was 0.30 eV (55%) in rev-vdW-DF2, 0.28 eV (51%) in RPBE.", "In 97 random steps of this kind, searched with one potential, a second search with twice the tries found a path more than 0.1 eV lower, or one with no barrier, in 16, where barriers averaged 0.9 eV. Three slower ones hadn't ended, and neither search can find a mechanism that wasn't among its routes.", "On our structures, mostly of non-metals, VASP's single points repeated 133 of r²SCAN+rVV10's barriers to 0.008 eV on average (1% of their mean size), and 159 reaction energies to 0.012 eV (1%). A finer k-mesh moved such values by under 0.01 eV on average (under 1%), and by 0.17 eV at most.", "Energies are electronic ones, extrapolated to no smearing, with no zero-point, thermal or entropy terms and no spin–orbit coupling. They hold for this slab and coverage, and the slab's size wasn't varied for this case."], "reacting_bonds": {"site_and_mechanism": "at a SiH bonded to three Ge, with that group's own hydrogen", "bonds_to_form": ["H77–Cl83", "B81–Si53"], "bonds_to_break": ["Si53–H77"], "bonds_free_to_break_or_stay": ["B81–Cl83"]}, "outcome": "One saddle was found on the path.", "values": [{"quantity": "barrier", "definition": "The energy of the saddle less that of the path's start.", "eV": {"r²SCAN+rVV10": 1.44, "CCSD(T) on a cluster": 1.72, "HSE06-D3(BJ)": 1.44, "rev-vdW-DF2": 1.37, "RPBE": 1.7, "ωB97M-V": 1.75}, "agreement": "The slab's 4 methods with dispersion span 0.38 eV, or 26% of r²SCAN+rVV10's value.", "zero_point_term_to_add_eV": {"r²SCAN+rVV10": -0.07}}, {"quantity": "saddle's energy from the gas", "definition": "The energy of the saddle less that of the reactants apart. It's negative where the saddle lies below the gas's level.", "eV": {"r²SCAN+rVV10": 1.16, "CCSD(T) on a cluster": 1.38, "HSE06-D3(BJ)": 1.06, "rev-vdW-DF2": 1.11, "RPBE": 1.91, "ωB97M-V": 1.4}, "agreement": "The slab's 4 methods with dispersion agree on the sign, and span 0.34 eV, or 29% of r²SCAN+rVV10's value. RPBE, without dispersion, has the same sign as r²SCAN+rVV10.", "zero_point_term_to_add_eV": {"r²SCAN+rVV10": -0.06}}, {"quantity": "reverse barrier", "definition": "The energy of the saddle less that of the path's end.", "eV": {"r²SCAN+rVV10": 0.78, "CCSD(T) on a cluster": 1.08, "HSE06-D3(BJ)": 0.86, "rev-vdW-DF2": 0.75, "RPBE": 0.94, "ωB97M-V": 1.06}, "agreement": "The slab's 4 methods with dispersion span 0.31 eV, or 40% of r²SCAN+rVV10's value.", "zero_point_term_to_add_eV": {"r²SCAN+rVV10": -0.05}}, {"quantity": "largest rise", "definition": "Each method's own largest rise from one state to a later one, between the reactants and the products, among the states that it calculated. In r²SCAN+rVV10 it's from the path's start to the saddle.", "eV": {"r²SCAN+rVV10": 1.44, "CCSD(T) on a cluster": 1.72, "HSE06-D3(BJ)": 1.44, "rev-vdW-DF2": 1.37, "RPBE": 1.91, "ωB97M-V": 1.75}, "agreement": "The slab's 4 methods with dispersion span 0.38 eV, or 26% of r²SCAN+rVV10's value.", "zero_point_term_to_add_eV": {"r²SCAN+rVV10": -0.07}}, {"quantity": "adsorption energy", "definition": "The energy of the path's start less that of the reactants apart. It's negative where the gas binds, before it reacts. Only places near the reacting sites were searched.", "eV": {"r²SCAN+rVV10": -0.28, "CCSD(T) on a cluster": -0.34, "HSE06-D3(BJ)": -0.38, "rev-vdW-DF2": -0.27, "RPBE": 0.21, "ωB97M-V": -0.35}, "agreement": "The slab's 4 methods with dispersion agree on the sign, and span 0.11 eV, or 39% of r²SCAN+rVV10's value. RPBE, without dispersion, has the opposite sign to r²SCAN+rVV10.", "zero_point_term_to_add_eV": {"r²SCAN+rVV10": 0.01}}, {"quantity": "reaction energy", "definition": "The energy of the products apart less that of the reactants apart. It's negative where the step releases energy. The surface after was relaxed from this path's end, and may not be in its lowest form.", "eV": {"r²SCAN+rVV10": 0.56, "CCSD(T) on a cluster": 0.49, "HSE06-D3(BJ)": 0.41, "rev-vdW-DF2": 0.51, "RPBE": 0.8, "ωB97M-V": 0.55}, "agreement": "The slab's 4 methods with dispersion agree on the sign, and span 0.15 eV, or 27% of r²SCAN+rVV10's value. RPBE, without dispersion, has the same sign as r²SCAN+rVV10.", "zero_point_term_to_add_eV": {"r²SCAN+rVV10": -0.04}}, {"quantity": "reaction energy before anything leaves", "definition": "The energy of the path's end less that of the reactants apart.", "eV": {"r²SCAN+rVV10": 0.38, "CCSD(T) on a cluster": 0.3, "HSE06-D3(BJ)": 0.21, "rev-vdW-DF2": 0.35, "RPBE": 0.97, "ωB97M-V": 0.34}, "agreement": "The slab's 4 methods with dispersion agree on the sign, and span 0.17 eV, or 45% of r²SCAN+rVV10's value. RPBE, without dispersion, has the same sign as r²SCAN+rVV10.", "zero_point_term_to_add_eV": {"r²SCAN+rVV10": -0.02}}, {"quantity": "desorption energy of what leaves", "definition": "The energy of the products apart less that of the path's end. It includes the surface's relaxation afterwards, and no barrier to it was searched for.", "eV": {"r²SCAN+rVV10": 0.19, "CCSD(T) on a cluster": 0.19, "HSE06-D3(BJ)": 0.21, "rev-vdW-DF2": 0.16, "RPBE": -0.16, "ωB97M-V": 0.2}, "agreement": "The slab's 4 methods with dispersion agree on the sign, and span 0.05 eV, or 26% of r²SCAN+rVV10's value. RPBE, without dispersion, has the opposite sign to r²SCAN+rVV10.", "zero_point_term_to_add_eV": {"r²SCAN+rVV10": -0.03}}], "rate_constants": {"about": "log₁₀ of rates in s⁻¹ over one saddle at one site, by harmonic transition-state theory. Each takes its method's energies, and r²SCAN+rVV10's quantum vibrations of the atoms that the zero-point terms cover, with those under 50 cm⁻¹ raised to that. The spread is that of the methods with dispersion. It isn't the whole error, since tunnelling, other paths, anharmonic motion and the other atoms' entropy are left out. None is given where a barrier is too low for the theory, or from a molecule that the method binds by under 3kT. They haven't been checked against measurements, and aren't rates of growth or etching.", "tables": [{"of": "From the gas over the saddle. It's for a free site and an ideal gas at 1 Torr, and holds while adsorbed molecules mostly desorb again. None is given where they would mostly fill the site.", "rates": [{"celsius": 100, "log10_per_second": {"r²SCAN+rVV10": -13.8, "CCSD(T) on a cluster": -16.8, "HSE06-D3(BJ)": -12.5, "rev-vdW-DF2": -13.1, "RPBE": -23.9, "ωB97M-V": -17.1}, "spread_in_decades": 4.6}, {"celsius": 200, "log10_per_second": {"r²SCAN+rVV10": -10.4, "CCSD(T) on a cluster": -12.8, "HSE06-D3(BJ)": -9.4, "rev-vdW-DF2": -9.9, "RPBE": -18.4, "ωB97M-V": -13.1}, "spread_in_decades": 3.7}, {"celsius": 300, "log10_per_second": {"r²SCAN+rVV10": -8.2, "CCSD(T) on a cluster": -10.2, "HSE06-D3(BJ)": -7.4, "rev-vdW-DF2": -7.8, "RPBE": -14.8, "ωB97M-V": -10.4}, "spread_in_decades": 3.0}, {"celsius": 400, "log10_per_second": {"r²SCAN+rVV10": -6.6, "CCSD(T) on a cluster": -8.3, "HSE06-D3(BJ)": -5.9, "rev-vdW-DF2": -6.3, "RPBE": -12.2, "ωB97M-V": -8.5}, "spread_in_decades": 2.6}]}, {"of": "From the path's start over the saddle. The molecule can desorb instead, so this doesn't rank gases by how readily they react.", "rates": [{"celsius": 100, "log10_per_second": {"r²SCAN+rVV10": -6.3, "CCSD(T) on a cluster": -10.1, "HSE06-D3(BJ)": -6.4, "rev-vdW-DF2": -5.4, "RPBE": null, "ωB97M-V": -10.5}, "spread_in_decades": 5.1}, {"celsius": 200, "log10_per_second": {"r²SCAN+rVV10": -2.3, "CCSD(T) on a cluster": -5.3, "HSE06-D3(BJ)": -2.4, "rev-vdW-DF2": -1.7, "RPBE": null, "ωB97M-V": -5.7}, "spread_in_decades": 4.0}, {"celsius": 300, "log10_per_second": {"r²SCAN+rVV10": 0.2, "CCSD(T) on a cluster": -2.3, "HSE06-D3(BJ)": 0.2, "rev-vdW-DF2": 0.8, "RPBE": null, "ωB97M-V": -2.5}, "spread_in_decades": 3.3}, {"celsius": 400, "log10_per_second": {"r²SCAN+rVV10": 2.0, "CCSD(T) on a cluster": -0.1, "HSE06-D3(BJ)": 2.0, "rev-vdW-DF2": 2.5, "RPBE": null, "ωB97M-V": -0.3}, "spread_in_decades": 2.8}]}, {"of": "Backwards from the path's end over the saddle. The molecule can desorb instead, so this doesn't rank gases by how readily they react.", "rates": [{"celsius": 100, "log10_per_second": {"r²SCAN+rVV10": 1.6, "CCSD(T) on a cluster": -2.4, "HSE06-D3(BJ)": 0.6, "rev-vdW-DF2": 2.0, "RPBE": null, "ωB97M-V": -2.1}, "spread_in_decades": 4.4}, {"celsius": 200, "log10_per_second": {"r²SCAN+rVV10": 3.7, "CCSD(T) on a cluster": 0.5, "HSE06-D3(BJ)": 2.9, "rev-vdW-DF2": 4.0, "RPBE": null, "ωB97M-V": 0.7}, "spread_in_decades": 3.5}, {"celsius": 300, "log10_per_second": {"r²SCAN+rVV10": 5.0, "CCSD(T) on a cluster": 2.4, "HSE06-D3(BJ)": 4.3, "rev-vdW-DF2": null, "RPBE": null, "ωB97M-V": 2.6}}, {"celsius": 400, "log10_per_second": {"r²SCAN+rVV10": null, "CCSD(T) on a cluster": null, "HSE06-D3(BJ)": 5.4, "rev-vdW-DF2": null, "RPBE": null, "ωB97M-V": null}}]}]}, "notes": ["A separate search over sites and conformers found no product of this equation alone that lies more than 0.05 eV below this path's."], "states": {"about": "All of these are r²SCAN+rVV10's, unless a key names another method. An atom's number is its place in the cell, and a bonded neighbour is any atom within about 1.3 times the sum of the covalent radii, which at a saddle can be a mere contact. Energies count from the surface before the step, with any arriving gas far away. An imaginary wavenumber is from DFT's curvature along a direction that the optimiser's model gave, so its size is a lower limit. Stiff vibrations are the harmonic ones above 1300 cm⁻¹, of the atoms around the reacting bonds alone. Bader's charges are left out where their basins were doubtful, and on a slab with covalent bonds between like atoms, where their signs can mislead. Löwdin's are on another scale, and are too positive by the electrons that their orbitals miss, as their mean shows. A slab's gap and edges are those of the whole thin slab at its k-points, surface states and underside included, so they aren't the material's own. Those points omit Γ, so they can overstate even the slab's gap, and serve only to compare states. Where a molecule has no bound empty level, its LUMO is a state of its box. The dipole is the whole cell's, and is positive where its positive end is on top.", "in_order": [{"state": "the surface before the step", "is": "a minimum", "lengths_Å": {"Si53–H77": 1.49}, "stiff_vibrations_per_cm": [2062, 2160], "bonded_neighbours_Å": {"Si53": "H77 1.49, Ge46 2.38, Ge45 2.39, Ge50 2.44", "H77": "Si53 1.49"}, "loewdin_charges_e": {"Si53": 0.23, "H77": -0.05, "mean of all atoms": 0.03}, "gap_eV": {"r²SCAN+rVV10": 1.68, "HSE06-D3(BJ)": 2.07}, "band_edges_from_the_vacuum_eV": {"r²SCAN+rVV10": {"highest_filled": -5.06, "lowest_empty": -3.38}, "HSE06-D3(BJ)": {"highest_filled": -5.27, "lowest_empty": -3.2}}, "dipole_e_Å": 0.01}, {"state": "the arriving gas", "is": "a molecule of BCl₃", "lengths_Å": {"B81–Cl83": 1.74}, "bonded_neighbours_Å": {"B81": "Cl82 1.74, Cl83 1.74, Cl84 1.74", "Cl83": "B81 1.74"}, "loewdin_charges_e": {"B81": 0.2, "Cl83": 0.01, "mean of all atoms": 0.06}, "homo_lumo_gap_eV": {"r²SCAN+rVV10": 5.6, "HSE06-D3(BJ)": 6.52}}, {"state": "the path's start", "is": "a minimum", "energy_eV": -0.28, "lengths_Å": {"H77–Cl83": 3.1, "B81–Si53": 3.89, "Si53–H77": 1.49, "B81–Cl83": 1.74}, "stiff_vibrations_per_cm": [2062, 2169], "bonded_neighbours_Å": {"Si53": "H77 1.49, Ge46 2.38, Ge45 2.39, Ge50 2.44", "H77": "Si53 1.49", "B81": "Cl83 1.74, Cl84 1.74, Cl82 1.74", "Cl83": "B81 1.74"}, "loewdin_charges_e": {"Si53": 0.23, "H77": -0.07, "B81": 0.18, "Cl83": 0.02, "mean of all atoms": 0.03}, "gap_eV": {"r²SCAN+rVV10": 1.67, "HSE06-D3(BJ)": 2.06}, "dipole_e_Å": 0.01}, {"state": "the saddle", "is": "a saddle", "energy_eV": 1.16, "lengths_Å": {"H77–Cl83": 1.57, "B81–Si53": 2.15, "Si53–H77": 1.9, "B81–Cl83": 2.33}, "angles_deg": {"Si53–H77–Cl83": 177, "B81–Cl83–H77": 37, "H77–Si53–B81": 41, "Cl83–B81–Si53": 102}, "imaginary_wavenumber_per_cm": 671, "stiff_vibrations_per_cm": [1414, 2086], "bonded_neighbours_Å": {"Si53": "H77 1.90, B81 2.15, Ge46 2.39, Ge45 2.41, Ge50 2.44", "H77": "B81 1.44, Cl83 1.57, Si53 1.90", "B81": "H77 1.44, Cl84 1.76, Cl82 1.77, Cl83 2.33, Si53 2.15", "Cl83": "H77 1.57, B81 2.33"}, "loewdin_charges_e": {"Si53": 0.25, "H77": 0.21, "B81": -0.02, "Cl83": -0.21, "mean of all atoms": 0.03}, "gap_eV": {"r²SCAN+rVV10": 1.68, "HSE06-D3(BJ)": 2.08}, "dipole_e_Å": -0.33}, {"state": "the path's end", "is": "a minimum", "energy_eV": 0.38, "lengths_Å": {"H77–Cl83": 1.29, "B81–Si53": 2.0, "Si53–H77": 3.6, "B81–Cl83": 3.37}, "stiff_vibrations_per_cm": [1987, 2814], "bonded_neighbours_Å": {"Si53": "B81 2.00, Ge45 2.39, Ge46 2.40, Ge50 2.45", "H77": "Cl83 1.29", "B81": "Cl82 1.75, Cl84 1.75, Si53 2.00", "Cl83": "H77 1.29"}, "loewdin_charges_e": {"Si53": 0.22, "H77": 0.26, "B81": -0.02, "Cl83": -0.17, "mean of all atoms": 0.03}, "gap_eV": {"r²SCAN+rVV10": 1.67, "HSE06-D3(BJ)": 2.07}, "dipole_e_Å": -0.17}, {"state": "the surface after the step", "is": "a minimum", "lengths_Å": {"B81–Si53": 2.0}, "stiff_vibrations_per_cm": [2065], "bonded_neighbours_Å": {"Si53": "B81 2.00, Ge45 2.39, Ge46 2.40, Ge50 2.45", "B81": "Cl84 1.75, Cl82 1.75, Si53 2.00"}, "loewdin_charges_e": {"Si53": 0.21, "B81": -0.01, "mean of all atoms": 0.03}, "gap_eV": {"r²SCAN+rVV10": 1.67, "HSE06-D3(BJ)": 2.07}, "band_edges_from_the_vacuum_eV": {"r²SCAN+rVV10": {"highest_filled": -5.21, "lowest_empty": -3.53}, "HSE06-D3(BJ)": {"highest_filled": -5.42, "lowest_empty": -3.35}}, "dipole_e_Å": -0.08}, {"state": "the leaving gas", "is": "a molecule of HCl", "lengths_Å": {"H77–Cl83": 1.28}, "stiff_vibrations_per_cm": [2973], "bonded_neighbours_Å": {"H77": "Cl83 1.28", "Cl83": "H77 1.28"}, "loewdin_charges_e": {"H77": 0.28, "Cl83": -0.19, "mean of all atoms": 0.05}, "homo_lumo_gap_eV": {"r²SCAN+rVV10": 7.78, "HSE06-D3(BJ)": 8.29}}]}, "structures": {"about": "Positions in Å of the reacting groups and the atoms that hold them, with the vacuum along +z. The slab is periodic in its plane, so two bonded atoms may be printed a cell apart. The minima and saddles are r²SCAN+rVV10's.", "the path's start": "Ge45 9.63 4.23 13.83; Ge46 12.36 6.99 13.95; Ge50 8.80 7.78 15.12; Si53 10.51 6.04 15.11; H77 10.80 5.59 16.50; B81 12.38 5.94 18.52; Cl82 13.82 5.65 17.58; Cl83 11.60 4.61 19.33; Cl84 11.76 7.56 18.70", "the saddle": "Ge45 9.64 4.22 13.88; Ge46 12.38 7.02 13.90; Ge50 8.76 7.81 15.11; Si53 10.50 6.12 15.09; H77 10.27 5.22 16.75; B81 11.44 6.01 17.02; Cl82 13.01 5.20 17.00; Cl83 10.03 4.54 18.15; Cl84 11.25 7.54 17.88", "the path's end": "Ge45 9.63 4.23 13.86; Ge46 12.35 6.99 13.92; Ge50 8.81 7.80 15.09; Si53 10.51 6.04 15.14; H77 8.21 6.80 17.80; B81 11.15 5.58 16.98; Cl82 11.43 3.91 17.43; Cl83 8.12 5.69 18.44; Cl84 11.59 6.85 18.10"}, "run_times": ["search for the step's paths with the learned potential PET-MAD and D3(BJ) (84 atoms): 735 s on 16 vCPUs (AMD EPYC).", "first guesses at the step's saddles with the learned potential PET-MAD and D3(BJ) (84 atoms): 149 s on 16 vCPUs (AMD EPYC).", "searches for saddles and their ends with a learned potential, and not DFT, 3 runs (84 atoms): 2 to 120 s each on one shared H100.", "turning groups about their bonds, with no energies: 2 s on 4 vCPUs (Intel Xeon).", "relaxations with a learned potential, and not DFT, 2 runs (82 to 84 atoms): 23 to 25 s each on one shared H100.", "checks of the proposed structures with the learned potential PET-MAD and D3(BJ), 2 runs (84 atoms): 30 to 61 s each on 8 vCPUs (AMD EPYC, Intel Xeon).", "r²SCAN+rVV10 relaxation in our DFT code, with the learned potential PET-MAD choosing the steps, 10 runs (80 to 84 atoms): 61 to 185 s each on 16 vCPUs (AMD EPYC, Intel Xeon).", "r²SCAN+rVV10 single point in our DFT code, with a search for lower electronic states, 13 runs (80 to 84 atoms): 94 to 396 s each on 16 vCPUs (AMD EPYC, AMD EPYC 9755, Intel Xeon).", "r²SCAN+rVV10 relaxation of a molecule in our DFT code, with the learned potential PET-MAD choosing the steps, 2 runs (2 to 4 atoms): 14 to 17 s each on 8 vCPUs (AMD EPYC).", "r²SCAN+rVV10 single point of a molecule in our DFT code, with a search for lower electronic states, 2 runs (2 to 4 atoms): 14 to 18 s each on 8 vCPUs (AMD EPYC, AMD EPYC 9755).", "r²SCAN+rVV10 search for saddles and their ends in our DFT code, with the learned potential PET-MAD choosing the steps (84 atoms): 2,821 s on 16 vCPUs (Intel Xeon).", "search for the lowest product with the learned potential PET-MAD and D3(BJ) (84 atoms): 113 s on 16 vCPUs (Intel Xeon).", "rev-vdW-DF2 single point of a molecule in our DFT code, with a search for lower electronic states, 2 runs (2 to 4 atoms): 19 to 34 s each on 8 vCPUs (AMD EPYC, Intel Xeon).", "RPBE single point of a molecule in our DFT code, with a search for lower electronic states, 2 runs (2 to 4 atoms): 11 to 16 s each on 8 vCPUs (AMD EPYC, Intel Xeon).", "HSE06-D3(BJ) single point of a molecule in our DFT code, with a search for lower electronic states, 2 runs (2 to 4 atoms): 17 to 44 s each on 8 vCPUs (AMD EPYC, Intel Xeon).", "ωB97M-V single point of a molecule in our DFT code, with a search for lower electronic states, 2 runs (2 to 4 atoms): 44 to 94 s each on 8 vCPUs (AMD EPYC, Intel Xeon).", "rev-vdW-DF2 single point in our DFT code, with a search for lower electronic states (80 atoms): 52 s on 16 vCPUs (AMD EPYC).", "RPBE single point in our DFT code, with a search for lower electronic states (80 atoms): 60 s on 16 vCPUs (AMD EPYC).", "HSE06-D3(BJ) single point in our DFT code, with a search for lower electronic states (80 atoms): 22 s on one H200.", "ωB97M-V single point in our DFT code, with a search for lower electronic states (80 atoms): 41 s on one H200.", "rev-vdW-DF2 single points on 4 structures in our DFT code, with a search for lower electronic states (84 atoms): 556 s on 16 vCPUs (Intel Xeon).", "RPBE single points on 4 structures in our DFT code, with a search for lower electronic states (84 atoms): 217 s on 16 vCPUs (AMD EPYC).", "HSE06-D3(BJ) single points on 4 structures in our DFT code, with a search for lower electronic states (84 atoms): 78 s on one H100.", "ωB97M-V single points on 4 structures in our DFT code, with a search for lower electronic states (84 atoms): 182 s on one H100.", "r²SCAN+rVV10 force constants by finite differences in our DFT code, 5 runs (80 to 84 atoms): 493 to 1,756 s each on 16 vCPUs (AMD EPYC, AMD EPYC 9755, Intel Xeon).", "r²SCAN+rVV10 force constants by finite differences in our DFT code, 2 runs (2 to 4 atoms): 71 to 86 s each on 8 vCPUs (AMD EPYC, Intel Xeon).", "single points of a molecule or a capped cluster in HSE06-D3(BJ), ωB97M-V, r²SCAN+rVV10, in a triple-zeta basis, in our DFT code, 7 runs (2 to 18 atoms): 5 to 49 s each on 8 vCPUs (AMD EPYC, AMD EPYC 9755).", "CCSD(T) of a molecule or a capped cluster in a triple-zeta basis, with MP2 in a quadruple-zeta one, in our DFT code (14 atoms): 35 s on 16 vCPUs (AMD EPYC).", "CCSD(T) of a molecule or a capped cluster in a triple-zeta basis, with MP2 in a quadruple-zeta one, in our DFT code, 2 runs (2 to 4 atoms): 5 to 15 s each on 8 vCPUs (AMD EPYC, AMD EPYC 9755).", "CCSD(T) of a molecule or a capped cluster in a triple-zeta basis, with MP2 in a quadruple-zeta one, in our DFT code, 4 runs (16 to 18 atoms): 63 to 76 s each on 32 vCPUs (AMD EPYC, AMD EPYC 9755, Intel Xeon)."]}